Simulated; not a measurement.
{"series": "Loss of PH3 from MCl4(PH3) as a neutral molecule, in the gas", "what_changes": "the central atom, M", "about": "These values are gathered from the members' own records, and the series may have further members that aren't given here. A pair of members is compared in the methods that have both. The methods disagree on it if two put it in opposite orders, each by more than any stated margin, and it's otherwise too close to tell if one is within that margin. Signs are counted likewise. A percentage is null where the mean size is within the margin. Agreement between methods doesn't show that they're right.", "quantities": [{"quantity": "the reaction's enthalpy at 298 K, in kJ/mol", "methods_and_checks": ["Single points, in Gaussian bases, on PBE0-D3(BJ) structures, with shared vibrational and spin–orbit terms. CCSD(T) is in a triple-zeta basis, with MP2's correction to quadruple zeta. A member may never have been made. The check that follows covers only the members that are marked as within it. On 25 measured binding enthalpies of neutral ligands (mostly CO on transition metals, and amines and ethers on group 13), ωB97M-V is off by a mean of 13 kJ/mol (12%), and misses the marks that were set beforehand."], "members": [{"member": "TiCl4(PH3)", "ωB97M-V": 13.5, "PBE0-D3(BJ)": 24.1, "r²SCAN-D4": 16.8, "ωB97M(2)": 16.6, "CCSD(T)": 15.9}, {"member": "ZrCl4(PH3)", "ωB97M-V": 38.8, "PBE0-D3(BJ)": 44.9, "r²SCAN-D4": 38.9, "ωB97M(2)": 40.9, "CCSD(T)": 39.4}, {"member": "HfCl4(PH3)", "ωB97M-V": 38.8, "PBE0-D3(BJ)": 45.0, "r²SCAN-D4": 38.9, "ωB97M(2)": 41.5, "CCSD(T)": 38.7}, {"member": "SiCl4(PH3)", "note": "In the lowest form found, PH3 is only loosely held, over 1.3 times the sum of the covalent radii from the centre.", "ωB97M-V": 3.1, "PBE0-D3(BJ)": 4.0, "r²SCAN-D4": 1.9, "ωB97M(2)": 1.8, "CCSD(T)": 1.9}, {"member": "GeCl4(PH3)", "note": "In the lowest form found, PH3 is only loosely held, over 1.3 times the sum of the covalent radii from the centre.", "ωB97M-V": 4.0, "PBE0-D3(BJ)": 4.6, "r²SCAN-D4": 2.4, "ωB97M(2)": 2.5, "CCSD(T)": 2.8}, {"member": "SnCl4(PH3)", "ωB97M-V": 7.6, "PBE0-D3(BJ)": 16.2, "r²SCAN-D4": 13.6, "ωB97M(2)": 6.6, "CCSD(T)": 4.2}], "agreement": {"margin": 4.0, "all methods": {"on_each_member's_sign": {"agree": 4, "disagree": 0, "too_close_to_tell": 2}, "on_each_pair's_order": {"agree": 10, "disagree": 0, "too_close_to_tell": 5}}, "PBE0-D3(BJ) against ωB97M-V": {"on_each_member's_sign": {"agree": 4, "disagree": 0, "too_close_to_tell": 2}, "on_each_pair's_order": {"agree": 12, "disagree": 0, "too_close_to_tell": 3}, "mean_difference": 5.5, "mean_absolute_difference_as_percent_of_the_mean_size": 31.2, "mean_absolute_difference_in_changes_between_members_as_percent_of_their_mean_size": 25.3}, "r²SCAN-D4 against ωB97M-V": {"on_each_member's_sign": {"agree": 4, "disagree": 0, "too_close_to_tell": 2}, "on_each_pair's_order": {"agree": 11, "disagree": 0, "too_close_to_tell": 4}, "mean_difference": 1.12, "mean_absolute_difference_as_percent_of_the_mean_size": 11.6, "mean_absolute_difference_in_changes_between_members_as_percent_of_their_mean_size": 17.8}, "ωB97M(2) against ωB97M-V": {"on_each_member's_sign": {"agree": 4, "disagree": 0, "too_close_to_tell": 2}, "on_each_pair's_order": {"agree": 12, "disagree": 0, "too_close_to_tell": 3}, "mean_difference": 0.683, "mean_absolute_difference_as_percent_of_the_mean_size": 11.1, "mean_absolute_difference_in_changes_between_members_as_percent_of_their_mean_size": 13.2}, "CCSD(T) against ωB97M-V": {"on_each_member's_sign": {"agree": 4, "disagree": 0, "too_close_to_tell": 2}, "on_each_pair's_order": {"agree": 11, "disagree": 0, "too_close_to_tell": 4}, "mean_difference": -0.483, "mean_absolute_difference_as_percent_of_the_mean_size": 8.4, "mean_absolute_difference_in_changes_between_members_as_percent_of_their_mean_size": 12.3}}}, {"quantity": "the length of the bond that breaks, in Å", "methods_and_checks": ["Relaxed in PBE0-D3(BJ), in the DFT code. On 33 measured gas-phase bond lengths, PBE0-D3(BJ) is off by a mean of 0.009 Å (0.5%), and passes the marks that were set beforehand."], "members": [{"member": "TiCl4(PH3)", "PBE0-D3(BJ)": 2.692}, {"member": "ZrCl4(PH3)", "PBE0-D3(BJ)": 2.874}, {"member": "HfCl4(PH3)", "PBE0-D3(BJ)": 2.849}, {"member": "SnCl4(PH3)", "PBE0-D3(BJ)": 2.87}]}]}